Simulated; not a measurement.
{"formula": "Y3CuS2", "space_group": "Immm", "property": "relaxed structure and formation energy", "method": {"name": "r²SCAN", "program": "dft", "known_error": "On compounds other than oxides and halides in our tests, it missed measured formation enthalpies by 0.06 eV per atom and volumes by 1.6% on average. Its competing phases and elements may have used any of our builds. Put on one zero, their energies agreed within 0.13 meV per atom in nine of ten, but about one magnetic run in fifty ended in another state."}, "notes": ["A learned potential took the relaxation's first steps, and DFT finished it. No distortion of lower symmetry was looked for, except any that an order of spins or orbitals brings, so the crystal may be unstable against one.", "The hull is built from a list of measured and predicted phases of these elements, in the same method. Most of those were relaxed by a learned potential and then loosely by DFT, which in a few left the potential's cell as it was.", "In our tests the cohesive energies of 22 transition metals missed by 0.4 eV per atom on average, and a compound carries its elements' errors in proportion.", "The states at the Fermi level are averaged over about 0.1 eV.", "A label such as Y1 counts that element's sites, in the structure's order.", "The formation energy is relative to hcp Y (ferromagnetic in r²SCAN, unlike the real metal; the moments lower that metal by about 40 meV per Y atom), fcc Cu and orthorhombic S₈.", "Our list of phases has no other structure of this formula, so none was compared."], "caution": "Some of these results are doubtful; see the notes after them.", "values": {"formation_energy_eV_per_atom": -1.551, "energy_above_hull_meV_per_atom": 62, "cohesive_energy_eV_per_atom": 5.25, "band_gap_eV": 0.0, "states_at_fermi_level_per_eV_per_atom": 0.7, "unenhanced_sommerfeld_coefficient_mJ_per_K2_per_mol_of_atoms": 1.65, "density_g_per_cm3": 4.99, "volume_Å3_per_atom": 21.86, "magnetic_order": "ferromagnetic", "kind_of_order_is_decided_in_this_method": false, "net_moment_μB_per_formula_unit": 0.34, "dimensions_of_bonding": 3, "is_polar": false, "nearest_neighbours_Å": {"Y–S": 2.77, "Y–Cu": 2.8}, "neighbours": {"Y1": "4 S at 2.80 Å and 2 Cu at 2.80 Å", "Y2": "4 S (2 at 2.77 and 2 at 2.80 Å) and 2 Cu at 2.82 Å [YS₄, with angles of 88, 90 and 179°]", "Cu": "6 Y (2 at 2.80 and 4 at 2.82 Å) [octahedron, angles 86 to 94°]", "S": "6 Y (2 at 2.77 and 4 at 2.80 Å) [SY₆ octahedron]"}, "shortest_distances_of_other_pairs_Å": {"Y–Y": 3.85, "Cu–Cu": 3.85}, "lowest_mixture_of_other_formulas": [{"formula": "Y2CuS", "space_group": "Cmcm", "share_of_atoms": 0.5, "formation_energy_eV_per_atom": -1.278, "structure_is_from": "Alexandria"}, {"formula": "Y6CuS5", "space_group": "C2/m", "share_of_atoms": 0.5, "formation_energy_eV_per_atom": -1.947, "structure_is_from": "Alexandria"}], "energy_above_that_mixture_meV_per_atom": 62}, "structure": {"cell": {"a": 3.853, "b": 5.6, "c": 12.161}, "sites": [["Y", "2a", 0, 0, 0], ["Y", "4i", 0, 0, 0.331], ["Cu", "2d", 0.5, 0, 0.5], ["S", "4j", 0.5, 0, 0.1668]], "relaxed_in": "r²SCAN", "before_relaxation": {"source": "a calculated one from the Alexandria database", "space_group": "Immm", "cell": {"a": 3.87, "b": 5.603, "c": 12.174}, "sites": [["Y", "2a", 0, 0, 0], ["Y", "4i", 0, 0, 0.3276], ["Cu", "2d", 0.5, 0, 0.5], ["S", "4j", 0.5, 0, 0.1654]]}}, "notes_on_the_results": {"notes": ["Through its 4 S, Y1 shares edges with 4 Y, and corners with 12 Y (Y–S–Y 90 to 180°). Through its 4 S, Y2 shares edges with 5 Y, and corners with 10 Y (Y–S–Y 88 to 180°). That count leaves out Cu.", "The magnetic order is undecided, since no order with opposed spins was tried. DFT often gives a metal weak moments that the real one lacks, so this one's may not be real."]}, "run_times": {"relaxation_and_ground_state": ["The learned potential PET-MAD, first guess at the structure, which DFT may not use (6 atoms): 17 s on 4 vCPUs (AMD EPYC).", "r²SCAN single point, 5 runs (6 atoms): from 6 s (243 k-points, light settings) to 26 s (648 k-points, spin-polarised) on 4 vCPUs (AMD EPYC), summing to 64 s.", "r²SCAN relaxation, 2 runs (6 atoms, 320 k-points, spin-polarised, 5 steps): 13 to 16 s each on 16 vCPUs (AMD EPYC).", "r²SCAN single point with band energies (6 atoms, 648 k-points, bands at 249 k-points, spin-polarised): 20 s on 16 vCPUs (AMD EPYC).", "Together these used 18 vCPU-minutes."]}}